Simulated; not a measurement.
{"formula": "InSnSb", "space_group": "Cm", "property": "electric field gradients and quadrupole couplings", "method": {"name": "r²SCAN+rVV10", "program": "dft", "known_error": "In our tests on 74 crystals, 83 quadrupole couplings of various elements lay typically 10% from the measured ones, and within 25% four times in five, though small ones can be far off."}, "notes": ["The gradients are for atoms at rest. Vzz is the tensor's principal value of largest size. A coupling is the size of eQVzz/h, for the isotope's tabulated quadrupole moment Q (Stone, IAEA, INDC(NDS)-0833, 2021). A site's number counts its element's sites in the structure's order.", "Spin–orbit coupling is left out, which can move the gradients at and beside In, Sn and Sb. In our tests it moved some heavy elements' by next to nothing, and Bi's in Bi₂Se₃ by over half."], "caution": "Some of these results are doubtful; see the notes after them.", "structure": {"cell": {"a": 6.668, "b": 5.902, "c": 8.603, "beta": 104.01}, "sites": [["In", "2a", 0, 0, 0], ["In", "2a", 0.0835, 0, 0.5999], ["Sn", "2a", 0.3408, 0, 0.3398], ["Sn", "2a", 0.4362, 0, 0.9349], ["Sb", "2a", 0.6546, 0, 0.6736], ["Sb", "2a", 0.763, 0, 0.2632]], "relaxed_in": "r²SCAN+rVV10", "starting_structure": "a calculated one from the Alexandria database"}, "values": {"sites": {"In1": {"Vzz_1e21_V_per_m2": -7.9, "asymmetry": 0.12, "isotope": "115In", "quadrupole_coupling_size_MHz": 147, "highest_NQR_line_MHz": 24.5}, "In2": {"Vzz_1e21_V_per_m2": -3.64, "asymmetry": 0.77, "isotope": "115In", "quadrupole_coupling_size_MHz": 67.9, "highest_NQR_line_MHz": 10.8}, "Sn1": {"Vzz_1e21_V_per_m2": -3.01, "asymmetry": 0.85}, "Sn2": {"Vzz_1e21_V_per_m2": -11.2, "asymmetry": 0.73}, "Sb1": {"Vzz_1e21_V_per_m2": 8.16, "asymmetry": 0.31, "Vzz_axis": "at 57° to its shortest bond (to Sn)", "isotope": "121Sb", "quadrupole_coupling_size_MHz": 107, "highest_NQR_line_MHz": 31.5}, "Sb2": {"Vzz_1e21_V_per_m2": -5.69, "asymmetry": 0.31, "Vzz_axis": "towards a neighbouring In", "isotope": "121Sb", "quadrupole_coupling_size_MHz": 74.7, "highest_NQR_line_MHz": 22.0}}}, "ground_state": {"method": "r²SCAN+rVV10", "program": "dft", "energy_above_hull_meV_per_atom": 137, "magnetic_order": "none"}, "notes_on_the_results": {"notes": ["At Sb2, a coarser mesh of k-points changes the gradient by 8%.", "By Löwdin's projections, Sb1's p orbital along the axis of Vzz holds 1.04 electrons, and the two across it 1.11 each on average; Sb2's p orbital along the axis of Vzz holds 1.12 electrons, and the two across it 1.06 each on average. These counts move charge from anions to cations, so they compare only between sites with like neighbours, and to about 0.03 electron. In our tests an imbalance of under 0.2 electron followed the gradient poorly.", "At In1, In2, Sn1 and Sn2, a coarser mesh of k-points may change the gradient by up to a quarter, or by 0.04 × 10²¹ V/m² where it is small.", "Where the asymmetry is near 1, Vzz's sign and axis say little."]}, "run_times": {"this_property": ["r²SCAN+rVV10 single point with electric field gradients, 2 runs (6 atoms): 23 s (2,527 k-points) and 27 s (1,176 k-points) on 16 vCPUs.", "r²SCAN+rVV10 single point (6 atoms, 605 k-points): 31 s on 16 vCPUs (Intel Xeon).", "Together these used 22 vCPU-minutes."]}}